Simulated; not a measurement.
{"defect": "Ti in place of Hf", "place": "3.0 Å from the electrode's outer plane at interface 1", "stack": "monoclinic HfO₂(001) between Ti₃AlC(001) electrodes", "series": ["Ti in place of the oxide's cation, in a stack of monoclinic HfO₂(001) between Ti₃AlC(001) electrodes, by its depth", "Impurities in place of the oxide's cation at interface 1, in a stack of monoclinic HfO₂(001) between Ti₃AlC(001) electrodes, by the element", "Ti in place of the oxide's cation at the interface, for monoclinic HfO₂ between electrodes, by the electrode"], "model": "The clean cell has 276 atoms and an area of 132 Å², with sides of 11.5 and 11.6 Å. It repeats the electrode and the oxide with no vacuum, so it's a shorted capacitor with two interfaces, whose outer planes of metal are 18.8 Å apart. The electrode is 5 atomic planes of cubic antiperovskite Ti₃AlC(001), ending in its planes of Ti and Al, as a stand-in for TiAlC. It's strained by −1.7% and −3.0% in the plane, to fit the oxide, which has r²SCAN's lattice. The oxide has its exact formula, with no further oxygen for the electrode. From interface 1 to 2, its planes of 10 cations have 10, 20, 20, 20, 20, 20 and 10 O atoms before, between and after them. The learned potential PET-MAD annealed its faces from 2200 K, with springs that kept the electrode whole and the layers from mixing. r²SCAN took the lowest of 2 such stacks, tried 14 local disturbances on it (none of the last round lowered it by over 0.06 eV), and relaxed its atoms and period. It is one model, and a real interface has many structures.", "method": "Plane-wave PAW DFT, with waves that fade out about a cutoff of 510 eV and end at 561, a shifted 2×2×1 k-mesh and 0.2 eV of Gaussian smearing, extrapolated to none. The meta-GGA r²SCAN relaxed all the atoms. The screened hybrid HSE06, the meta-GGA LAK and the GGA PBEsol are single points on its structures. Each functional's last run had a search for lower electronic states, and a free spin unless a note says otherwise. A hybrid gives the oxide the widest gap of these, and is the least suited to the metal. The learned potential PET-MAD relaxed 13 starts at this site. r²SCAN relaxed 4 of the resulting forms. Before r²SCAN's lowest form was chosen, another learned potential relaxed 64 distortions of the best so far, and r²SCAN relaxed 2 of the new forms that it gave. The lattice is the clean stack's. Every formation energy includes r²SCAN's step to a 4×4×1 mesh, which is −0.00 eV. The oxide's band edges are its bulk's in the same functional, lined up by the potential at its inner atoms. The cell is neutral, so any charge on the defect comes from the electrodes, whose Fermi level sets it. Every value is for this cell's 7.5 × 10¹³ defects per cm², with no correction to a lone defect. Inside the oxide that density favours smaller charges, lowers a positive defect's levels and raises a negative one's. No value has vibrations or temperature.", "known_errors": "Against 10 measured barriers for electrons, in stacks with stoichiometric interfaces, HSE06 was 1.34 eV off on average (42% of their size), mostly too low. That failed our check, as it did no better between like cases than predicting no change. Against 8 measured barriers for electrons, in stacks with oxidised interfaces, HSE06 was 0.80 eV off on average (25% of their size), mostly too low. That failed our check, as it did no better between like cases than predicting no change. A defect's shift of the barrier had the measured sign in 9 of 9 cases in HSE06, as a median over sites, though 7 of those medians were under 0.1 eV. No formation energy or size of a shift was checked. Where this model's barriers differ from a real gate's, a defect inside the oxide can take another charge there, and its energy differs by about its charge times that. In r²SCAN, doubling the cell's area (at one k-point) lowered the formation energies of charged defects inside the oxide by 0.07 to 0.21 eV in HfO₂ (four cases, averaging 3.5% of their mean size) and by 0.4 to 0.5 eV in SiO₂ (three, 23%). It moved two in amorphous Al₂O₃ by −0.1 and +0.7 eV, the second of which had rebuilt the small cell's glass, and two at an interface by up to 0.06 eV. A harder search, from other random starts, agreed within 0.02 eV in 22 of 23 sampled cases, and lowered one O vacancy in a glass by 1.4 eV (23%). Both used only PET-MAD. Further starts from another learned potential lowered 5 of 50 cases by over 0.1 eV, by a median of 0.4 eV (19%) and up to 4.8, and the method says whether this case had those. No search annealed, so a lower form can still be missed, above all in a glass.", "notes": ["The barrier's shift is this form's, and not the defect's in general. In r²SCAN another form is 0.07 eV higher, and at this cell's density shifts it by +0.34 eV instead of +0.18.", "In PBEsol the oxide's inner atoms hold a little charge at the Fermi level, in the tails of the electrode's states or in states of their own.", "With a free spin HSE06 makes a false magnet of this electrode (0.12 μB on its average atom), which its values here include.", "In HSE06 the spins of far atoms differ from the clean stack's, which adds noise to that energy."], "conventions": "A formation energy exchanges atoms with hcp Ti and hcp Hf. A solid element has its r²SCAN structure and no spin, and a hybrid's energy for a metal is a doubtful zero. Edges and peaks count from the Fermi level, and the near atoms' places from the defect, with z rising through the oxide from interface 1 to 2. The barrier runs from the Fermi level to the oxide's conduction edge. The bands' shift fades towards a far electrode because the two are shorted. The barrier's shift follows that of the bands back to the nearer interface, and a positive one raises the electrode's effective work function. A peak is one in the density of Kohn–Sham states on the oxide's atoms near the defect, between −5 and +2.8 eV, and isn't a charge transition level. An orbital of both spins that lay wholly on those atoms would count as two states.", "the_site_in_the_clean_stack_in_r²SCAN": [{"atom": "Hf114", "bonds_angstrom": ["O 2.03", "O 2.04", "O 2.05", "O 2.11", "O 2.24", "O 2.38"], "bader_charge": 2.55}], "formation_energy_eV": {"HSE06": 0.44, "LAK": 0.73, "r²SCAN": 0.83, "PBEsol": 1.02}, "electron_barrier_of_the_clean_interface_eV": {"HSE06": 0.82, "LAK": 0.69, "r²SCAN": 0.57, "PBEsol": 0.41}, "shift_of_that_barrier_eV": {"HSE06": 0.2, "LAK": 0.2, "r²SCAN": 0.18, "PBEsol": 0.1}, "agreement_of_the_functionals": {"formation_energy": "the same sign in all, with a spread of 0.58 eV, or 77% of its mean size", "shift_of_the_barrier": "the same sign in all, with a spread of 0.10 eV, or 59% of its mean size"}, "relaxed_structure": {"r²SCAN": {"bonds_angstrom": {"Ti277": {"O99": 1.93, "O120": 2.0, "O104": 2.02, "O134": 2.08, "O123": 2.27, "O129": 2.57}}, "largest_move_of_a_host_atom_angstrom": {"within 5 Å": 0.11, "beyond": 0.07}, "near_atoms_angstrom": {"Ti277": [0.0, 0.0, 0.0], "O99": [1.52, -0.05, -1.19], "O120": [-1.86, -0.57, 0.46], "O104": [-0.66, 1.65, -0.97], "O134": [-0.37, 0.95, 1.82], "O123": [1.91, 0.02, 1.22], "O129": [0.3, -2.2, 1.28], "Hf108": [3.12, 0.81, -0.22], "Hf140": [-2.31, 0.49, 2.26], "Ti86": [1.38, -0.74, -2.95], "Hf143": [1.37, 1.47, 2.72], "Al93": [-1.33, -0.72, -3.19], "Hf138": [2.1, -1.84, 2.28], "Hf110": [-1.37, 3.37, -0.26], "Ti92": [-1.27, 1.99, -2.86], "O125": [-2.72, 2.37, 0.92], "Hf111": [-3.55, -1.33, -0.14]}}}, "other_minima_without_the_electronic_search": {"r²SCAN": [{"eV_higher": 0.06, "bonded_to": "four O and one Al", "spin_in_the_oxide_muB": 0.7}, {"eV_higher": 0.71, "bonded_to": "six O", "spin_in_the_oxide_muB": 0.7}, {"eV_higher": 1.07, "bonded_to": "five O", "spin_in_the_oxide_muB": 1.0}]}, "electrons": {"HSE06": {"oxide_edges_nearest_the_defect_in_the_clean_stack_eV": {"valence": -4.86, "conduction": 0.82}, "those_edges_as_the_layer_of_defects_shifts_them_eV": {"valence": -4.75, "conduction": 0.94}, "peaks_that_it_adds_in_that_gap": [{"eV": -1.81, "state": "filled", "states_on_the_near_atoms": 0.9, "mostly_on": ["Ti277"]}], "bader_electrons_gained_by_the_electrode": -0.21, "bader_charges": {"Ti277": 2.01, "O99": -1.38, "O120": -1.34, "O104": -1.38, "O134": -1.35, "O123": -1.39, "O129": -1.39}, "their_changes_from_the_clean_stack": {"O99": 0.02, "O120": 0.02, "O104": 0.02, "O134": 0.01, "O123": 0.01, "O129": 0.03}, "spin_on_the_near_atoms_muB": 1.71, "shift_of_the_oxide's_bands_eV_by_distance_from_that_interface": {"4 Å": 0.12, "7 Å": 0.13, "10 Å": 0.1, "12 Å": 0.06, "15 Å": 0.03}}, "LAK": {"oxide_edges_nearest_the_defect_in_the_clean_stack_eV": {"valence": -4.11, "conduction": 0.69}, "those_edges_as_the_layer_of_defects_shifts_them_eV": {"valence": -3.99, "conduction": 0.81}, "peaks_that_it_adds_in_that_gap": [{"eV": -0.61, "state": "filled", "states_on_the_near_atoms": 0.9, "mostly_on": ["Ti277"]}], "bader_electrons_gained_by_the_electrode": -0.25, "bader_charges": {"Ti277": 1.99, "O99": -1.36, "O120": -1.34, "O104": -1.36, "O134": -1.35, "O123": -1.38, "O129": -1.39}, "their_changes_from_the_clean_stack": {"O99": 0.03, "O120": 0.03, "O104": 0.02, "O134": 0.02, "O123": 0.01, "O129": 0.03}, "spin_on_the_near_atoms_muB": 1.64, "shift_of_the_oxide's_bands_eV_by_distance_from_that_interface": {"4 Å": 0.12, "7 Å": 0.13, "10 Å": 0.1, "12 Å": 0.06, "15 Å": 0.03}}, "r²SCAN": {"oxide_edges_nearest_the_defect_in_the_clean_stack_eV": {"valence": -4.01, "conduction": 0.57}, "those_edges_as_the_layer_of_defects_shifts_them_eV": {"valence": -3.9, "conduction": 0.68}, "peaks_that_it_adds_in_that_gap": [{"eV": -0.51, "state": "filled", "states_on_the_near_atoms": 0.9, "mostly_on": ["Ti277"]}], "bader_electrons_gained_by_the_electrode": -0.21, "bader_charges": {"Ti277": 1.96, "O99": -1.34, "O120": -1.31, "O104": -1.34, "O134": -1.32, "O123": -1.36, "O129": -1.37}, "their_changes_from_the_clean_stack": {"O99": 0.03, "O120": 0.03, "O104": 0.02, "O134": 0.02, "O123": 0.01, "O129": 0.03}, "spin_on_the_near_atoms_muB": 1.62, "shift_of_the_oxide's_bands_eV_by_distance_from_that_interface": {"4 Å": 0.11, "7 Å": 0.12, "10 Å": 0.09, "12 Å": 0.05, "15 Å": 0.03}}, "PBEsol": {"oxide_edges_nearest_the_defect_in_the_clean_stack_eV": {"valence": -3.56, "conduction": 0.41}, "those_edges_as_the_layer_of_defects_shifts_them_eV": {"valence": -3.5, "conduction": 0.47}, "peaks_that_it_adds_in_that_gap": "none found", "bader_electrons_gained_by_the_electrode": -0.17, "bader_charges": {"Ti277": 1.91, "O99": -1.29, "O120": -1.26, "O104": -1.29, "O134": -1.26, "O123": -1.3, "O129": -1.31}, "their_changes_from_the_clean_stack": {"O99": 0.03, "O120": 0.03, "O104": 0.03, "O134": 0.02, "O123": 0.01, "O129": 0.02}, "spin_on_the_near_atoms_muB": 0.77, "shift_of_the_oxide's_bands_eV_by_distance_from_that_interface": {"4 Å": 0.06, "7 Å": 0.07, "10 Å": 0.05, "12 Å": 0.03, "15 Å": 0.01}}}, "run_times": ["search of the defect's forms with the learned potential PET-MAD (276 atoms): 214 s on 16 vCPUs (AMD EPYC).", "relaxation with r²SCAN (276 atoms): 187 s on 16 vCPUs (AMD EPYC).", "single point with r²SCAN, 3 runs (276 atoms): 1,720 to 3,838 s each on 32 vCPUs (AMD EPYC, Intel Xeon).", "relaxation with r²SCAN, 5 runs (276 atoms): 1,048 to 1,613 s each on 32 vCPUs (AMD EPYC, Intel Xeon).", "relaxation with r²SCAN, 2 runs (276 atoms): 49 to 55 s each on one H100.", "relaxations with a learned potential, and not DFT (276 atoms): 14 s on one shared H100.", "single point with r²SCAN (276 atoms): 109 s on one H200.", "single point with r²SCAN (276 atoms): 70 s on one H100.", "single point with HSE06 (276 atoms): 821 s on one H200.", "single point with HSE06 (276 atoms): 1,328 s on one H100.", "single point with LAK (276 atoms): 1,757 s on 32 vCPUs (AMD EPYC).", "single point with LAK (276 atoms): 111 s on one H100.", "single point with PBEsol (276 atoms): 1,761 s on 32 vCPUs (AMD EPYC).", "single point with PBEsol (276 atoms): 97 s on one H100."]}